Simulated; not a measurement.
{"formula": "LaAuSb2", "space_group": "P4/nmm", "property": "the elastic constants, and the bulk, shear and Young's moduli", "method": {"name": "small strains, starting from the crystal as relaxed in optB86b-vdW", "program": "VASP 6.6.1", "run_in": "optB86b-vdW", "as_run": ["VASP strained the relaxed crystal, in optB86b-vdW."], "in_general": "The cell is strained slightly along each independent direction, its atoms are relaxed, and the elastic constants are read from the stresses, in the ground state's own method and magnetic order. The moduli are Hill's means for a dense polycrystal at 0 K. They say how a perfect crystal gives at first, and nothing of when it yields or breaks. Our DFT code, VASP or ABINIT gives the forces and stresses, and our own scripts fit the constants to them. Outside our DFT code they also relax the atoms, and they correct VASP's stress for its cutoff."}, "notes": ["VASP strained the relaxed crystal, in optB86b-vdW."], "caution": "Some of these results are doubtful; see the notes after them.", "values": {"bulk_modulus_in_GPa": 71, "shear_modulus_in_GPa": 30, "Young's_modulus_in_GPa": 78}, "structure": {"origin_choice": 2, "cell": {"a": 4.465, "c": 10.409}, "sites": [["La", "2c", 0.25, 0.25, 0.2514], ["Au", "2a", 0.75, 0.25, 0], ["Sb", "2b", 0.75, 0.25, 0.5], ["Sb", "2c", 0.25, 0.25, 0.826]], "relaxed_in": "optB86b-vdW", "starting_structure": "a measured one from the Crystallography Open Database"}, "notes_on_the_results": {"notes": ["Elastic constants in GPa (atoms relaxed under strains of about 2%, x along a and y in the plane of a and b): C₁₁ = 114, C₁₂ = 51.2, C₁₃ = 55.8, C₃₃ = 87.4, C₄₄ = 29.2, C₆₆ = 44.2.", "A polycrystal, by Hill's mean: bulk modulus 70.8 GPa, shear modulus 29.7 GPa, Young's modulus 78.1 GPa, Poisson's ratio 0.32.", "A strain moves atoms by up to 0.07 Å, so a constant may depend on the strain's size."]}, "run_times": {"this_calculation": ["The learned potential PET-OMat, finite-difference Hessian to precondition DFT's relaxation, 5 runs (8 atoms): 9 to 12 s each on 4 vCPUs (Intel Xeon), summing to 56 s.", "VASP, optB86b-vdW relaxation in a fixed cell for the elastic constants, 5 runs (8 atoms, 1,575 k-points): from 12 min (3 steps) to 88 min (4 steps) on 16 vCPUs (Intel Xeon), summing to 3.7 h.", "VASP, optB86b-vdW single point for the elastic constants (8 atoms, 1,575 k-points): 7.0 min on 16 vCPUs (AMD EPYC).", "Together these used 61 vCPU-hours."]}}